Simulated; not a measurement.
{"formula": "VTe4", "space_group": "P4/mcc", "property": "Bader charges", "method": {"name": "r²SCAN+rVV10, with Bader's analysis of the density", "program": "our DFT code", "known_error": "In our tests on over 100 crystals, our DFT code's and VASP's mean charges of an element differed by 0.01 e in the median, and by about 0.3 e at most, in perchlorates, where our DFT code's match a calculation with all the electrons."}, "notes": ["A Bader charge is not an oxidation state: in a salt it's usually smaller, and in an alloy it also counts how the atoms share the space.", "Our own script averages the atoms' charges, and gives any maximum of the density on a bond between two like atoms of a non-metal or metalloid to those atoms.", "The values leave out spin–orbit coupling.", "The remaining notes are on the crystal's structure and ground state.", "r²SCAN+rVV10 can choose the wrong magnetic order, or give one to a crystal that really has none."], "caution": "The crystal's structure or ground state is in some doubt; see the notes after the results.", "values": {"mean_charges_e": {"V": 1.17, "Te": -0.29}, "mean_basin_volumes_Å3": {"V": 11.5, "Te": 33.8}}, "structure": {"cell": {"a": 6.391, "c": 7.184}, "sites": [["V", "2a", 0, 0, 0.25], ["Te", "8m", 0.1408, 0.3173, 0]], "relaxed_in": "r²SCAN+rVV10", "starting_structure": "a calculated one, made by putting other elements into a structure from the Materials Project or the Crystallography Open Database and relaxing it with the learned potential PET-OMat"}, "ground_state": {"method": "r²SCAN+rVV10", "program": "our DFT code", "energy_above_hull_meV_per_atom": 86, "magnetic_order": "antiferromagnetic"}, "notes_on_the_results": {"notes": ["The remaining notes are on the crystal's structure and ground state.", "Learned potentials relaxed some other structures of this formula and put them higher, and DFT didn't calculate them, so one may still be lower.", "Calculated moments can open a gap as narrow as this crystal's in one that is really a metal, as r²SCAN's do in TaSe₂, though a real gap may also be wider."]}, "run_times": {"this_property": ["Our DFT code, r²SCAN+rVV10 single point with Bader charges (20 atoms, 160 k-points, spin-polarised): 84 s on 16 vCPUs (AMD EPYC)."]}}